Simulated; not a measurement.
{"formula": "Rb2PtI4", "space_group": "I4/mmm", "property": "relaxed structure and formation energy", "method": {"name": "r²SCAN+rVV10", "program": "our DFT code"}, "notes": ["A learned potential took the relaxation's first steps, and DFT finished it. No distortion of lower symmetry was looked for, except any that an order of spins or orbitals brings, so the crystal may be unstable against one.", "The values with spin–orbit coupling rest on a further run, with no atom moved. All the others leave it out. In our tests on six compounds, our DFT code and VASP differed by 0.01 eV per atom on average in the coupling's effect on the formation energy.", "The hull is built from a list of measured and predicted phases of these elements, in the same method. Most of those were relaxed by a learned potential and then loosely by DFT, which in a few left the potential's cell as it was.", "In our tests the cohesive energies of 22 transition metals missed by 0.4 eV per atom on average, and a compound carries its elements' errors in proportion.", "The formation energy is relative to bcc Rb, fcc Pt and solid I₂.", "In our tests on compounds of Rh, Ir, Pd, Pt or Au with oxygen or a halogen, the gap in r²SCAN+rVV10 was typically 30 to 50% narrower than HSE06's, which may itself be too wide.", "With spin–orbit coupling a gap in r²SCAN+rVV10 is usually too narrow, so it needn't be nearer the real one than the gap without."], "structure": {"cell": {"a": 8.027, "c": 9.54}, "sites": [["Rb", "4d", 0, 0.5, 0.25], ["Pt", "2a", 0, 0, 0], ["I", "8h", 0.2316, 0.2316, 0]], "relaxed_in": "r²SCAN+rVV10", "before_relaxation": {"source": "a calculated one from the Alexandria database", "space_group": "I4/mmm", "cell": {"a": 8.266, "c": 9.887}, "sites": [["Rb", "4d", 0, 0.5, 0.25], ["Pt", "2a", 0, 0, 0], ["I", "8h", 0.2261, 0.2261, 0]]}}, "values": {"formation_energy_eV_per_atom": -1.026, "energy_above_hull_meV_per_atom": 46, "cohesive_energy_eV_per_atom": 2.97, "band_gap_eV": 1.6, "gap_is_direct": false, "least_direct_gap_eV": 1.62, "density_g_per_cm3": 4.72, "volume_Å3_per_atom": 43.9, "magnetic_order": "none", "formation_energy_with_spin_orbit_eV_per_atom": -0.997, "band_gap_with_spin_orbit_eV": 1.38, "least_direct_gap_with_spin_orbit_eV": 1.4, "dimensions_of_bonding": 3, "is_polar": false, "nearest_neighbours_Å": {"Pt–I": 2.63, "Rb–I": 3.71}, "neighbours": {"Rb": "8 I at 3.71 Å [distorted RbI₈ cube]", "Pt": "4 I at 2.63 Å [PtI₄ square]", "I": "1 Pt at 2.63 Å and 4 Rb at 3.71 Å"}, "lowest_mixture_of_other_formulas": [{"formula": "Rb2PtI6", "space_group": "Fm-3m", "share_of_atoms": 0.643, "formation_energy_eV_per_atom": -0.908, "structure_is_from": "the Materials Project"}, {"formula": "RbI", "space_group": "Fm-3m", "share_of_atoms": 0.286, "formation_energy_eV_per_atom": -1.71, "structure_is_from": "the Materials Project"}, {"formula": "Pt", "share_of_atoms": 0.071}], "energy_above_that_mixture_meV_per_atom": 46}, "notes_on_the_results": {"notes": ["Another structure of this formula, one from our own calculations in space group P4/mmm, is level with the crystal, and has nearly the same volume.", "The relaxed crystal is itself among the listed phases, one from Alexandria.", "No moments survive from a start with parallel spins.", "The band gap is indirect, from the zone-boundary point k = (0.5, 0.5, 0) to the zone-boundary point k = (0.5, 0.5, 0.5). The least direct gap lies at the zone-boundary point k = (0.5, 0.5, 0). Here k is in the reciprocal axes of the conventional cell."], "on_the_method": {"known_error": "On compounds with a large volume per atom in our tests, it missed measured formation enthalpies by 0.06 eV per atom and volumes by 1.7% on average. Its competing phases and elements may have used any of our builds. Put on one zero, their energies agreed within 0.13 meV per atom in nine of ten, but about one magnetic run in fifty ended in another state."}}, "run_times": {"relaxation_and_ground_state": ["The learned potential PET-MAD, first guess at the structure, which DFT may not use (7 atoms): 12 s on 4 vCPUs (AMD EPYC).", "Our DFT code, r²SCAN+rVV10 single point, 2 runs (7 atoms, 3×3×3 k-mesh): 9 s and 17 s (spin-polarised) on 4 vCPUs (Intel Xeon).", "Our DFT code, r²SCAN+rVV10 relaxation (7 atoms, 3×3×3 k-mesh, 6 steps): 15 s on 4 vCPUs (Intel Xeon).", "Our DFT code, r²SCAN+rVV10 relaxation (7 atoms, 5×5×5 k-mesh, 2 steps): 5 s on 16 vCPUs (Intel Xeon).", "Our DFT code, r²SCAN+rVV10 single point with band energies, 2 runs (7 atoms, 3×3×3 k-mesh): 16 s (bands at 23 k-points) and 20 s (bands at 39 k-points) on 4 vCPUs (Intel Xeon).", "Our DFT code, r²SCAN+rVV10+SOC single point with band energies, 2 runs (7 atoms, 3×3×3 k-mesh): 7 s (bands at 10 k-points) and 8 s (with a search for the band edges over many further k-points) on 16 vCPUs (Intel Xeon).", "Together these used 11 vCPU-minutes."]}}